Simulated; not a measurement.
{"step": "CO2* → CO* + O*", "face": "RhAl(110)", "about": "Part of a network of reactions for the thermal atomic layer deposition of RhAl on itself. The slab was cut from the crystal at rev-vdW-DF2's lattice (a = 2.990 Å), and is 6.4 Å thick, with its lowest 50% of atoms held and Al and Rh outermost. In rev-vdW-DF2 it had the lowest surface energy of 8 endings of 5 low-index faces that aren't polar, each in its smallest cell, at chemical potentials midway between those of the film's equilibria with its two neighbouring solids. In rev-vdW-DF2's tests of this slab with Cl, CO and an adatom, a finer k-mesh than the energies' moved an energy of adsorption by up to 0.04 eV (2.3%), a wider cell (where the site was the same) by 0.009 eV (0.5%), and more held layers by 0.06 eV (3.7%), where the percentages are of those energies' mean size.", "method": "Plane-wave PAW DFT in our DFT code. rev-vdW-DF2 made the structures and vibrations, from starts that learned potentials proposed, and r²SCAN+rVV10, optB88-vdW and RPBE are single points on those structures. optB88-vdW is close kin to rev-vdW-DF2, so their agreement shows little, and RPBE has no dispersion, so it binds large fragments too weakly. A star marks what is adsorbed. Each fragment is alone in its cell on a clean face, where a film that grows is crowded and rough. Energies are electronic, with no zero-point energy unless they say so. The slab is Al32Rh32, with its lowest 32 atoms held, in a cell of 1.01 nm² by 22.5 Å, with a dipole correction. Its k-mesh is 2×2 shifted for structures and 3×3 for energies, which are extrapolated from a Gaussian smearing of 0.2 eV. Each energy had a search for lower electronic states. rev-vdW-DF2's also tested for a magnet, and the other methods have spin only where it found one. Wavenumbers are with the slab held still, so by the reduced mass the stretch of a bond to one of its atoms is too low, by up to about half where that atom is much the lighter. Reactants and products are each at their lowest found, and apart, from runs that aren't among those timed here. Free molecules and solids were relaxed in rev-vdW-DF2 too, in cells and meshes of their own, and each method has one cutoff for them and the slab. Atoms count as bonded within 1.22 times the sum of their covalent radii plus 0.1 Å, and hollows of different stacking aren't told apart.", "search": "The learned potential PET-MAD began 18 scans and 40 guesses with the bonds half made, and refined the lowest, which it also tried at 24 other places. Another learned potential climbed from 32 copies of the lowest tops. DFT tried 1 of the lowest paths, and a lower one may exist. Moves between sites and conformers are taken to be faster than the step. One calculator jumped between all these structures, which is the likely cause of any warning on its trajectory's energy.", "known_errors": ["Against 15 barriers of small molecules on Ru, Rh, Ir and NiAl, derived from measurements (three are those of functionals that match molecular beams, one of them RPBE), the mean absolute error was 0.41 eV (46% of the mean size) in rev-vdW-DF2, 0.50 (55%) in r²SCAN+rVV10, 0.35 (39%) in optB88-vdW and 0.16 (18%) in RPBE. On average rev-vdW-DF2 put the 7 from the gas 0.56 eV (77%) too low, the 5 splittings on the surface 0.29 eV (31%) too low and the 3 recombinations 0.28 eV (22%) too high. In rev-vdW-DF2, 29 differences between them of over 0.2 eV (0.87 on average) were 58% off, and 86% had the right sign. So rev-vdW-DF2 missed our pass mark (0.2 eV and 25%, with differences under 50% off and 85% right in sign). RPBE met it. Trends between faces are barely tested. No measured case had a halogen, a precursor or a large ligand, or was on Mo or a silicide.", "A random 162 steps were searched again on PET-MAD alone, about three times as hard and from another seed. In rev-vdW-DF2 its top was over 0.1 eV lower (about 14% of a typical barrier) in 24, and that much higher in 11. Only 10 of the lower ones were converged saddles that lead to the products, and those were at most 0.5 eV lower.", "As a test of the program alone, VASP made r²SCAN+rVV10 single points on the same structures for 1099 steps of smaller fragments without spin. Its barriers differed from our DFT code's by a mean 0.004 eV (0.6% of their mean size), and by at most 0.03."], "outcome": "The top is a saddle that was converged on DFT's forces, with a negative curvature along its mode. DFT relaxations from its two sides gave the structures before and after it. Those could stop at 0.05 eV/Å, so either may be a shelf and no true minimum.", "top_above_the_reactants_eV": {"rev-vdW-DF2": 0.4, "r²SCAN+rVV10": 0.39, "optB88-vdW": 0.39, "RPBE": 0.37, "range": "0.03 eV, 8% of their mean size (0.01 eV without RPBE)"}, "top_above_the_free_molecule_eV": {"rev-vdW-DF2": -0.09, "r²SCAN+rVV10": -0.15, "optB88-vdW": -0.15, "RPBE": 0.69, "range": "0.84 eV, 311% of their mean size (0.06 eV without RPBE)", "signs": "differ, but only by RPBE's"}, "reaction_energy_eV": {"rev-vdW-DF2": -1.19, "r²SCAN+rVV10": -1.37, "optB88-vdW": -1.23, "RPBE": -1.28, "range": "0.18 eV, 14% of their mean size (0.18 eV without RPBE)", "signs": "agree"}, "rates": {"about": "By transition-state theory, at kT/h over the highest in free energy of the top and the two sides, with no tunnelling, diffusion or count of equivalent paths. Where two fragments meet, a constant is per site, and is to be multiplied by both coverages. The adsorbate's atoms vibrate harmonically on a rigid slab, with imaginary modes and those under 50 cm⁻¹ raised to that, which understates the entropy of what is loosely bound.", "°C": [200, 300, 400], "forward": {"rev-vdW-DF2_zero_point_change_to_the_top_eV": -0.04, "rev-vdW-DF2_prefactor_over_the_top_at_300_°C_per_s": "1.9e+13", "log10_rate_constant_per_s": {"rev-vdW-DF2": [9.4, 10.1, 10.6], "r²SCAN+rVV10": [9.5, 10.2, 10.7], "optB88-vdW": [9.4, 10.1, 10.7], "RPBE": [9.7, 10.4, 10.8], "range": [0.3, 0.3, 0.2], "range_without_RPBE": [0.1, 0.1, 0.1]}}, "backward": {"rev-vdW-DF2_zero_point_change_to_the_top_eV": -0.02, "rev-vdW-DF2_prefactor_over_the_top_at_300_°C_per_s": "2.8e+12", "log10_rate_constant_per_s": {"rev-vdW-DF2": [-4.3, -1.4, 0.7], "r²SCAN+rVV10": [-6.1, -2.9, -0.6], "optB88-vdW": [-4.7, -1.7, 0.4], "RPBE": [-4.9, -1.8, 0.3], "range": [1.8, 1.5, 1.3], "range_without_RPBE": [1.8, 1.5, 1.3]}}, "from_the_gas": {"about": "Of an ideal gas that is trapped at every collision, and then either leaves or takes this step, on 15 sites a nm².", "collisions_per_site_and_s_at_10_Pa": [12000.0, 11000.0, 10000.0], "log10_chance_per_collision": {"rev-vdW-DF2": [-1.9, -2.0, -2.1], "r²SCAN+rVV10": [-1.3, -1.5, -1.6], "optB88-vdW": [-1.2, -1.5, -1.6], "RPBE": [-10.2, -8.9, -7.9], "range": [9.0, 7.4, 6.3], "range_without_RPBE": [0.7, 0.5, 0.5]}}}, "in_rev-vdW-DF2": {"apart": {"CO2*": "O to 1 Al (×2); C to 2 Al and 2 Rh", "CO*": "C to 1 Rh", "O*": "O to 2 Al and 1 Rh"}, "along_the_path": {"before": {"eV_against_the_top_on_the_structures_mesh": -0.27, "parting_O1–C2_Å": 1.32, "bonded": "O to 1 Al; C to 1 Rh"}, "top": {"eV_against_the_top_on_the_structures_mesh": 0.0, "parting_O1–C2_Å": 1.81, "bonded": "O to 1 Al and 1 Rh; C to 1 Rh"}, "after": {"eV_against_the_top_on_the_structures_mesh": -1.57, "parting_O1–C2_Å": 3.46, "bonded": "O to 2 Al and 1 Rh; C to 1 Rh"}}, "at_the_top": {"bonds_to_the_slab_Å": {"O1–Al(s)": [1.78], "O1–Rh(s)": [2.19], "C2–Rh(s)": [2.0]}, "own_bonds_Å": {"C2–O3": 1.17}, "bader_charge_e": -1.22, "bader_charges_e": {"O1": -1.16, "C2": 1.05, "O3": -1.12}, "work_function_eV": {"clean": 5.05, "with_it": 5.56}, "d_band_centre_of_the_bonded_atoms_when_clean_eV": -1.61, "largest_move_of_a_slab_atom_Å": 0.22, "wavenumbers_cm-1": "336i 63 122 267 316 406 457 606 1900", "structure_Å": "O1 0.00 0.00 1.38; C2 1.61 0.73 1.79; O3 1.78 0.81 2.95; Al(s) -0.60 1.09 0.11; Rh(s) 0.57 -1.45 -0.16; Rh(s) 2.25 0.93 -0.09"}}, "notes": ["In RPBE the reactant lies above the free molecule at this structure, so that method's rates here mean little.", "No barrier was sought between the gas and its adsorbed state."], "run_times": ["a search for a fragment's poses with the learned potential PET-MAD (67 atoms): 291 s on 16 vCPUs (AMD EPYC).", "a search for a step's saddles with the learned potential PET-MAD (67 atoms): 789 s on 16 vCPUs (Intel Xeon).", "rev-vdW-DF2 search for a saddle and its ends in our DFT code, with the learned potential PET-MAD choosing the steps (67 atoms): 225 s on 16 vCPUs (AMD EPYC).", "rev-vdW-DF2 relaxation of a slab in our DFT code (64 atoms): 21 s on 16 vCPUs (AMD EPYC).", "rev-vdW-DF2 single point on a slab in our DFT code, with a search for lower electronic states, 3 runs (64 to 67 atoms): 12 to 197 s each on 16 vCPUs (AMD EPYC).", "r²SCAN+rVV10 single point on a slab in our DFT code, with a search for lower electronic states, 2 runs (64 to 67 atoms): 55 to 146 s each on 16 vCPUs (AMD EPYC, Intel Xeon).", "optB88-vdW single point on a slab in our DFT code, with a search for lower electronic states, 2 runs (64 to 67 atoms): 19 to 31 s each on 16 vCPUs (AMD EPYC).", "RPBE single point on a slab in our DFT code, with a search for lower electronic states, 2 runs (64 to 67 atoms): 16 to 20 s each on 16 vCPUs (AMD EPYC).", "searches for saddles and their ends with a learned potential, and not DFT (67 atoms): 18 s on one shared H100.", "rev-vdW-DF2 force constants of an adsorbate by finite differences in our DFT code (67 atoms): 182 s on 16 vCPUs (AMD EPYC)."]}